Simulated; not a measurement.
{"formula": "Ag5BrCl5", "space_group": "C2/m", "property": "electric field gradients and quadrupole couplings", "method": {"name": "r²SCAN", "program": "dft", "known_error": "In our tests on 74 crystals, 83 quadrupole couplings of various elements lay typically 10% from the measured ones, and within 25% four times in five, though small ones can be far off."}, "notes": ["The gradients are for atoms at rest. Vzz is the tensor's principal value of largest size. A coupling is the size of eQVzz/h, for the isotope's tabulated quadrupole moment Q (Stone, IAEA, INDC(NDS)-0833, 2021). A site's number counts its element's sites in the structure's order."], "caution": "Some of these results are doubtful; see the notes after them.", "structure": {"cell": {"a": 12.112, "b": 5.395, "c": 7.861, "beta": 103.03}, "sites": [["Ag", "2a", 0, 0, 0], ["Ag", "4i", 0.3326, 0, 0.6501], ["Ag", "4i", 0.3335, 0, 0.1863], ["Br", "2b", 0, 0.5, 0], ["Cl", "2d", 0, 0.5, 0.5], ["Cl", "4i", 0.1624, 0, 0.3344], ["Cl", "4i", 0.1753, 0, 0.8367]], "relaxed_in": "r²SCAN", "starting_structure": "a calculated one from the Alexandria database"}, "values": {"sites": {"Ag1": {"Vzz_1e21_V_per_m2": -0.88, "asymmetry": 0.58}, "Ag2": {"Vzz_1e21_V_per_m2": 1.03, "asymmetry": 0.94}, "Ag3": {"Vzz_1e21_V_per_m2": 1.9, "asymmetry": 0.54}, "Br": {"Vzz_1e21_V_per_m2": -16.7, "asymmetry": 0.05, "isotope": "79Br", "quadrupole_coupling_size_MHz": 124, "highest_NQR_line_MHz": 62.2}, "Cl1": {"Vzz_1e21_V_per_m2": -13.9, "asymmetry": 0.99, "isotope": "35Cl", "quadrupole_coupling_size_MHz": 27.5, "highest_NQR_line_MHz": 15.9}, "Cl2": {"Vzz_1e21_V_per_m2": 5.67, "asymmetry": 0.3, "Vzz_axis": "along b (towards a neighbouring Ag)", "isotope": "35Cl", "quadrupole_coupling_size_MHz": 11.2, "highest_NQR_line_MHz": 5.68}, "Cl3": {"Vzz_1e21_V_per_m2": -10.0, "asymmetry": 0.12, "Vzz_axis": "at 89° to its shortest bond (to Ag)", "isotope": "35Cl", "quadrupole_coupling_size_MHz": 19.8, "highest_NQR_line_MHz": 9.91}}}, "ground_state": {"method": "r²SCAN", "program": "dft", "energy_above_hull_meV_per_atom": 9, "magnetic_order": "none"}, "notes_on_the_results": {"notes": ["By Löwdin's projections, Cl1's p orbital along the axis of Vzz holds 1.99 electrons, and the two across it 1.80 each on average; Cl2's p orbital along the axis of Vzz holds 1.80 electrons, and the two across it 1.88 each on average; Cl3's p orbital along the axis of Vzz holds 1.95 electrons, and the two across it 1.81 each on average. These counts move charge from anions to cations, so they compare only between sites with like neighbours, and to about 0.03 electron. In our tests an imbalance of under 0.2 electron followed the gradient poorly.", "At Ag1, Ag2, Ag3 and Br, a coarser mesh of k-points may change the gradient by up to a quarter, or by 0.04 × 10²¹ V/m² where it is small.", "Where the asymmetry is near 1, Vzz's sign and axis say little.", "The remaining notes are on the crystal's structure and ground state.", "The ground state's Fermi level lies about 0.3 eV below a gap of about 1.7 eV, with 1 hole between them for every 11 atoms.", "By the formula's charges, there are holes on its Ag or its anions, which r²SCAN may spread too far. So the real crystal may have moments or a gap, as most other salts with such holes do in our calculations."]}, "run_times": {"this_property": ["r²SCAN single point with electric field gradients, 2 runs (11 atoms): 9 s (392 k-points) and 25 s (800 k-points) on 16 vCPUs (Intel Xeon).", "r²SCAN single point (11 atoms, 392 k-points): 25 s on 16 vCPUs (Intel Xeon).", "Together these used 16 vCPU-minutes."]}}